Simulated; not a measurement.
{"formula": "CaRhBi3", "space_group": "Amm2", "property": "optical response and colour of a metal", "method": {"name": "r²SCAN+rVV10", "program": "dft", "known_error": "In our tests on 21 metals, its reflectance near 633 nm missed the measured one by 4 percentage points in the median, but by 19 to 28 in copper, TiN and AuAl₂, and in an earlier test by 38 in VN."}, "notes": ["The spectrum is that of independent particles, without local fields or spin–orbit coupling. The free electrons' damping isn't calculated, but taken as 0.1 eV. The transitions between bands are smeared by 0.1 eV, and their lifetimes, which would smooth peaks and dips, are left out.", "A reflectance is a flat surface's at normal incidence, and the colour is that of its mirror reflection in daylight. They and ε are means over polarisations. The film is free-standing and has that mean ε, and the sunlight is AM1.5G. The sphere is far smaller than the wavelength, and a value for a range is a mean over photon energy.", "The lowest plasmon is taken as the first energy at which ε₁ rises through zero with an ε₂ under 2, or under 5 if that zero is sharp. The strongest peak of energy loss can lie far higher. Over 8 eV ε₁ often grazes zero, so the plasmon can be many eV wide, and another zero could have counted. Its energy hasn't been tested against measurement."], "structure": {"cell": {"a": 4.504, "b": 4.897, "c": 12.392}, "sites": [["Ca", "2a", 0, 0, 0], ["Rh", "2a", 0, 0, 0.3336], ["Bi", "2a", 0, 0, 0.7285], ["Bi", "2b", 0.5, 0, 0.2024], ["Bi", "2b", 0.5, 0, 0.4676]], "relaxed_in": "r²SCAN+rVV10", "starting_structure": "a calculated one from the Alexandria database"}, "values": {"unscreened_plasma_energy_of_free_electrons_eV": 3.94, "least_unscreened_plasma_energy_over_polarisations_eV": 3.59, "polarisation_of_plasmon_and_onset": "along a", "lowest_plasmon_eV": 14.41, "interband_onset_eV": null, "reflectance_percent": {"450 nm": 51, "550 nm": 56, "633 nm": 63, "650 nm": 62}, "permittivity_at_633_nm": {"ε1": -6.8, "ε2": 22}, "interband_ε2": {"0.5 eV": 39, "0.75 eV": 42, "1 eV": 40, "1.25 eV": 33, "1.5 eV": 28, "2 eV": 20, "3 eV": 13, "5 eV": 6.3}, "plasmonic_quality_−ε1/ε2_at_633_nm": 0.31, "colour_CIELAB": {"L*": 80, "a*": 3, "b*": 6, "C*": 7}, "sunlight_absorbed_by_an_opaque_piece_percent": 40, "daylight_through_a_10_nm_film_percent": 26, "width_of_hyperbolic_range_eV": 0.0, "absorption_of_a_small_sphere_in_water_um2_per_um3": {"400 to 700 nm": 18, "700 to 1350 nm": 4.5}, "mean_interband_ε2_from_800_to_2500_nm": 37}, "ground_state": {"method": "r²SCAN+rVV10", "program": "dft", "energy_above_hull_meV_per_atom": 121, "magnetic_order": "none"}, "notes_on_the_results": {"notes": ["The free electrons' plasma energy is 3.94 eV (4.5 along a, 3.6 along b and 3.6 along c). The plasmon is given for light polarised along a, where the crystal conducts best. That polarisation's ε₁ first rises through zero at 3.95 eV, but with an ε₂ of 9.9 that is too damped to count as a plasmon. The lowest zero that is sharp, or has little loss, is the plasmon at 14.41 eV.", "For light polarised along a, the ε₂ of the transitions between bands is already over 1 at 0.3 eV, the lowest energy that is looked at, so no onset is given. A clear window, in which it stays under 1 just above the plasmon, is looked for only where the plasmon lies under 5 eV.", "At 633 nm, depending on the polarisation, it reflects 63% along a, 66% along b and 59% along c, a contrast of 7 points.", "The absorption of a small sphere of it in water has no strong, clear peak between 0.5 and 5 eV, but rises to 86 μm² per μm³ by 5 eV. The sphere's plasmon needs ε₁ near −3.5 and a small ε₂.", "From 0.54 eV to 1.94 eV, ε₁ is negative for one polarisation and positive for another, and that is the widest of several such stretches. But to count as hyperbolic it has to be larger in size than ε₂ in both, and no such range is 0.05 eV wide. Within that stretch it comes nearest at 1.14 eV, where ε is −17 + 41i along a, −2.0 + 46i along b and 10 + 26i along c."]}, "run_times": {"this_property": ["r²SCAN+rVV10 single point with independent-particle optics (5 atoms, 448 k-points, 112-point k-mesh for the optics, 85 bands, k·p interpolation between the k-points): 73 s on 4 vCPUs (AMD EPYC)."]}}